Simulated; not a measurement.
{"material": "amorphous SiO₂/largely crystalline HfO₂ with an oxide layer of 50% Ce and 50% Ti", "family": "dipole layers between amorphous silica and largely crystalline hafnia", "design": {"dopant": "Ti", "codopant": "Ce", "share": 50}, "added_cations_1e14_per_cm2": {"Ce": 3.63, "Ti": 3.63}, "method": "Learned potentials made this structure. NEP89 quenched the two films, and PET-MAD relaxed them, and then, with every mass set to 25 u, melted the middle of the stack at 5000 K, held it at 3200 K for 4.5 ps, cooled it to 1400 K in 9 ps and then to 100 K, and relaxed it. r²SCAN at 500 eV (PAW, Γ point, dipole correction) then relaxed it for up to 12 steps, towards 0.12 eV/Å. Atoms tagged 0 stayed where the potentials put them, and those tagged 2 moved as one body. The undoped stacks' and crystalline oxides' values were calculated beforehand in the DFT code, with the same PAW files. A threshold shift is the vacuum step of a blank, which is the same stack with a layer of HfO₂, less this stack's.", "check_against_measurements": "This method missed its check: for six elements, differences between mean shifts were 0.32 V off, where 0.25 was allowed and predicting no change gives 0.44. That supports a large change's direction, and not its size. The other quantities are unchecked. No measured shift was compared for Ce. Measured with Ti alone, in other stacks: about +0.25 V for 1 nm of its oxide (Maeng et al., Applied Physics Letters 96, 082905, 2010).", "limits": "There is no silicon channel, gate metal or fixed charge, and the layer was put at the interface by hand. The potentials have no explicit long-range electrostatics. PET-MAD's energies favour large dipoles more than r²SCAN's do, so it probably exaggerates differences between layers. The slab's free faces can set its gap. The melt's height is fixed by an assumed volume for each oxide, which the added thickness mostly repeats.", "note": "This is one small glass. Its step scatters from glass to glass by 0.6 to 1.2 V, depending on the layer, so only the mean of many is a prediction. A state's shares are as the DFT code divides it among the atoms, and another division would give other shares.", "zero_of_the_shifts": "The blank only adds HfO₂ to HfO₂, which should shift nothing, yet its vacuum step lies 0.26 ± 0.05 V from that of the stack with no layer, for an unknown cause. So the zero of these shifts is unsure by about that much, and those from the blank were mostly more negative than the measured ones.", "threshold_shift_of_all_cells_V": {"mean": -0.348, "standard_error": 0.055, "cells": 124, "mean_from_the_stack_with_no_layer": -0.085}, "r2SCAN": {"vacuum_step_hafnia_less_silica_eV": -0.921, "slab_gap_eV": 0.89, "highest_filled_state_shares": {"Si": 0.0, "O": 0.95, "Hf": 0.05, "Ce": 0.0, "Ti": 0.0}, "lowest_empty_state_shares": {"Si": 0.0, "O": 0.04, "Hf": 0.0, "Ce": 0.96, "Ti": 0.0}, "threshold_shift_V": -0.996, "largest_force_left_eV_per_angstrom": 0.455, "dopants": {"Ce": {"effective_coordination_number": 4.67, "oxygen_bond_angstrom": 2.218, "share_of_its_oxygens_on_Si": 0.5, "share_of_its_oxygens_on_Hf": 0.45}, "Ti": {"effective_coordination_number": 4.72, "oxygen_bond_angstrom": 1.902, "share_of_its_oxygens_on_Si": 0.32, "share_of_its_oxygens_on_Hf": 0.63}}, "Si_O_Si_bridges": 43, "oxygens_on_one_Si": 11, "O_O_bonds": 0}, "structure_from_the_learned_potentials": {"cell_angstrom": [10.5, 10.5, 29.0], "elements": "Si Si O O Si O Si O O O O O Si O O O Si O O O O Si O O Si O O O O O Si O O O O O O Si O O Si O O O Si O O O O O O Si O Si O O O Si O Si Si O Si Si Si Si Si O Si O Si O O O O Hf O Hf O O Hf O O Hf Hf Hf O Hf Hf O Hf O O O O O O O O Hf Hf O O O Hf Hf O Hf O O O O O Hf O O Hf Hf O O O Hf O O O O O Hf O O O Hf Hf O O O O Hf Hf Hf O O O O O O O O Ce Ce O Ce O O O Ti O O Ti O Ce O O Ti Ti O O O", "tags": "111011001010100101001111001110011000111011100111001000000111101000000110222122221111121121111222212122212212221121122211112111211122212211212121111111111111111111111111", "positions_angstrom": [[9.052, 8.521, 11.226], [8.312, 4.458, 12.603], [7.729, 9.246, 10.558], [8.092, 8.083, 7.74], [0.14, 2.576, 9.046], [8.566, 7.833, 12.596], [3.524, 4.917, 7.766], [3.116, 3.634, 6.821], [2.762, 8.412, 10.59], [4.098, 6.416, 5.274], [3.877, 2.919, 11.142], [0.769, 2.7, 5.845], [2.33, 7.634, 11.982], [2.774, 8.664, 6.244], [2.64, 6.227, 7.407], [7.594, 1.925, 9.762], [5.498, 5.743, 5.906], [0.295, 3.67, 10.227], [1.29, 6.825, 5.318], [4.812, 10.078, 5.838], [5.213, 9.06, 9.818], [4.458, 4.399, 10.683], [9.536, 7.536, 10.021], [3.521, 0.365, 10.753], [6.309, 0.128, 6.032], [5.06, 5.32, 7.413], [3.549, 7.285, 13.089], [2.689, 6.585, 15.268], [3.495, 4.756, 9.401], [6.863, 2.955, 7.475], [2.055, 2.389, 6.801], [5.1, 1.84, 9.163], [1.531, 6.259, 11.738], [10.346, 6.828, 7.659], [1.585, 2.335, 8.359], [8.13, 5.674, 8.753], [1.722, 8.626, 13.216], [7.42, 1.772, 11.386], [5.907, 1.21, 11.598], [6.619, 6.899, 5.85], [10.184, 0.719, 11.266], [10.233, 1.147, 9.706], [6.465, 6.918, 10.425], [3.594, 10.123, 8.273], [2.75, 7.057, 6.013], [8.322, 5.209, 11.197], [6.002, 4.43, 10.153], [5.885, 8.651, 12.36], [6.418, 1.572, 5.273], [9.166, 7.465, 5.418], [8.672, 0.909, 11.87], [3.431, 10.082, 6.667], [10.021, 4.987, 5.908], [7.791, 7.989, 6.133], [2.642, 0.963, 6.303], [6.151, 4.342, 5.299], [6.517, 0.387, 7.617], [2.806, 8.081, 14.488], [10.29, 9.584, 11.446], [3.684, 9.546, 9.818], [4.601, 1.547, 10.678], [9.66, 3.036, 7.828], [7.206, 5.534, 10.088], [9.029, 7.041, 8.58], [10.364, 6.546, 6.048], [6.956, 3.012, 5.842], [6.589, 1.735, 8.503], [8.534, 3.008, 5.446], [9.867, 3.431, 6.253], [7.627, 5.303, 13.789], [6.321, 8.485, 10.82], [7.341, 9.453, 5.58], [6.037, 7.452, 23.721], [8.43, 9.201, 21.714], [3.23, 0.452, 23.668], [6.742, 0.06, 17.311], [5.708, 2.202, 21.91], [9.846, 0.448, 22.199], [6.037, 0.453, 23.721], [3.18, 9.203, 21.712], [8.978, 8.156, 16.599], [0.115, 0.716, 16.443], [10.283, 5.703, 18.118], [3.46, 2.162, 19.396], [1.45, 6.96, 17.142], [7.181, 9.201, 23.298], [9.829, 3.992, 20.074], [8.19, 2.55, 19.547], [4.595, 7.452, 22.194], [4.06, 9.058, 14.935], [4.254, 9.177, 19.106], [9.568, 2.303, 18.092], [2.652, 1.05, 15.227], [5.708, 5.701, 21.909], [3.179, 2.203, 21.712], [0.788, 0.449, 23.724], [3.179, 5.705, 21.712], [7.522, 1.529, 16.168], [8.478, 3.953, 23.673], [8.788, 5.804, 19.44], [1.933, 5.699, 23.299], [6.037, 3.953, 23.723], [0.458, 9.201, 21.911], [2.387, 4.096, 13.91], [7.182, 5.701, 23.299], [1.933, 2.2, 23.299], [4.756, 10.09, 17.264], [7.182, 2.201, 23.3], [0.787, 3.95, 23.727], [3.228, 3.952, 23.667], [4.656, 7.44, 20.111], [2.388, 10.262, 18.094], [8.429, 2.203, 21.715], [3.879, 5.804, 19.224], [9.491, 9.179, 14.889], [3.229, 7.452, 23.67], [9.845, 7.45, 22.199], [4.596, 3.953, 22.195], [1.49, 2.113, 19.146], [7.475, 4.303, 18.927], [7.107, 9.004, 15.948], [0.604, 3.803, 18.348], [0.457, 5.7, 21.912], [9.574, 7.539, 20.202], [3.727, 2.548, 17.461], [6.344, 9.295, 19.079], [0.457, 2.2, 21.914], [2.801, 2.98, 15.749], [4.267, 3.922, 20.004], [9.642, 0.227, 20.002], [0.789, 7.45, 23.724], [1.934, 9.199, 23.298], [9.845, 3.95, 22.2], [4.263, 5.144, 12.099], [8.478, 7.452, 23.674], [8.478, 0.45, 23.672], [4.294, 0.473, 20.046], [8.278, 9.023, 19.624], [4.597, 0.453, 22.196], [0.372, 0.158, 18.298], [5.708, 9.203, 21.908], [9.685, 1.77, 14.398], [8.429, 5.704, 21.714], [2.207, 5.179, 18.271], [7.926, 6.53, 15.79], [8.685, 9.904, 17.813], [0.994, 3.455, 16.418], [1.817, 8.846, 15.725], [1.305, 4.054, 12.056], [0.374, 10.5, 14.266], [5.178, 5.627, 17.758], [6.847, 7.878, 14.059], [8.016, 7.346, 18.339], [8.75, 4.027, 16.006], [6.832, 1.401, 18.846], [3.17, 10.115, 16.264], [7.525, 3.086, 12.324], [9.841, 4.464, 13.248], [9.257, 5.4, 14.984], [5.39, 6.294, 14.71], [6.304, 4.851, 16.306], [4.508, 4.048, 15.212], [3.076, 7.636, 18.18], [3.92, 5.465, 13.967], [9.218, 2.121, 16.066], [0.253, 8.51, 17.779], [10.415, 6.659, 15.689], [0.766, 1.461, 12.198]]}, "structure_after_r2SCAN": {"cell_angstrom": [10.5, 10.5, 29.0], "elements": "Si Si O O Si O Si O O O O O Si O O O Si O O O O Si O O Si O O O O O Si O O O O O O Si O O Si O O O Si O O O O O O Si O Si O O O Si O Si Si O Si Si Si Si Si O Si O Si O O O O Hf O Hf O O Hf O O Hf Hf Hf O Hf Hf O Hf O O O O O O O O Hf Hf O O O Hf Hf O Hf O O O O O Hf O O Hf Hf O O O Hf O O O O O Hf O O O Hf Hf O O O O Hf Hf Hf O O O O O O O O Ce Ce O Ce O O O Ti O O Ti O Ce O O Ti Ti O O O", "tags": "111011001010100101001111001110011000111011100111001000000111101000000110222122221111121121111222212122212212221121122211112111211122212211212121111111111111111111111111", "positions_angstrom": [[9.167, 8.345, 11.284], [8.244, 4.684, 12.534], [7.882, 9.064, 10.557], [8.092, 8.083, 7.74], [0.122, 2.52, 9.026], [8.803, 7.793, 12.76], [3.524, 4.917, 7.766], [3.116, 3.634, 6.821], [2.941, 8.437, 10.42], [4.098, 6.416, 5.274], [3.965, 2.988, 11.208], [0.769, 2.7, 5.845], [2.479, 7.73, 11.822], [2.774, 8.664, 6.244], [2.64, 6.227, 7.407], [7.652, 1.88, 9.711], [5.498, 5.743, 5.906], [0.198, 3.542, 10.282], [1.29, 6.825, 5.318], [4.812, 10.078, 5.838], [5.407, 9.419, 9.715], [4.51, 4.41, 10.582], [9.595, 7.358, 10.058], [3.626, 0.409, 10.836], [6.309, 0.128, 6.032], [5.06, 5.32, 7.413], [3.767, 7.444, 12.854], [2.982, 6.977, 15.114], [3.448, 4.729, 9.388], [6.863, 2.955, 7.475], [2.055, 2.389, 6.801], [5.131, 1.848, 9.218], [1.672, 6.361, 11.69], [10.346, 6.828, 7.659], [1.585, 2.335, 8.359], [8.13, 5.674, 8.753], [2.02, 8.864, 12.995], [7.572, 1.813, 11.331], [6.036, 1.36, 11.676], [6.619, 6.899, 5.85], [10.201, 0.549, 11.061], [10.195, 1.02, 9.52], [6.182, 7.012, 9.911], [3.594, 10.123, 8.273], [2.75, 7.057, 6.013], [7.797, 5.612, 11.32], [5.992, 4.367, 9.914], [5.932, 8.595, 12.116], [6.418, 1.572, 5.273], [9.166, 7.465, 5.418], [8.765, 0.843, 11.796], [3.431, 10.082, 6.667], [10.021, 4.987, 5.908], [7.791, 7.989, 6.133], [2.642, 0.963, 6.303], [6.151, 4.342, 5.299], [6.517, 0.387, 7.617], [3.159, 8.371, 14.216], [10.381, 9.456, 11.293], [3.819, 9.659, 9.797], [4.698, 1.609, 10.76], [9.66, 3.036, 7.828], [7.015, 5.627, 9.92], [9.029, 7.041, 8.58], [10.364, 6.546, 6.048], [6.956, 3.012, 5.842], [6.589, 1.735, 8.503], [8.534, 3.008, 5.446], [9.867, 3.431, 6.253], [7.621, 5.127, 13.935], [6.373, 8.485, 10.586], [7.341, 9.453, 5.58], [6.635, 8.21, 23.257], [9.027, 9.959, 21.25], [3.827, 1.209, 23.204], [7.371, 0.916, 16.822], [6.306, 2.96, 21.446], [10.444, 1.206, 21.735], [6.634, 1.21, 23.257], [3.778, 9.961, 21.248], [9.401, 8.867, 16.138], [0.731, 1.443, 15.953], [10.858, 6.44, 17.719], [4.063, 2.921, 19.014], [1.893, 7.627, 16.849], [7.778, 9.959, 22.834], [10.352, 4.722, 19.625], [8.77, 3.284, 19.071], [5.193, 8.21, 21.73], [4.521, 9.282, 14.564], [4.9, 9.91, 18.686], [10.156, 2.993, 17.646], [3.293, 1.425, 14.805], [6.306, 6.459, 21.445], [3.777, 2.961, 21.248], [1.385, 1.206, 23.26], [3.777, 6.463, 21.248], [8.351, 2.31, 15.631], [9.075, 4.711, 23.209], [9.334, 6.559, 18.988], [2.53, 6.457, 22.835], [6.634, 4.711, 23.259], [1.055, 9.958, 21.447], [2.752, 4.46, 13.669], [7.78, 6.459, 22.835], [2.53, 2.957, 22.835], [5.367, 10.712, 16.771], [7.779, 2.959, 22.836], [1.385, 4.708, 23.263], [3.825, 4.71, 23.203], [5.322, 8.186, 19.639], [2.916, 10.938, 17.59], [9.027, 2.961, 21.251], [4.431, 6.554, 18.845], [10.022, 9.958, 14.495], [3.827, 8.21, 23.206], [10.442, 8.207, 21.735], [5.194, 4.711, 21.731], [2.099, 2.827, 18.748], [8.072, 5.034, 18.402], [7.596, 9.787, 15.52], [1.192, 4.508, 17.996], [1.055, 6.458, 21.448], [10.156, 8.273, 19.742], [4.37, 3.167, 17.074], [6.974, 10.173, 18.63], [1.054, 2.958, 21.45], [3.306, 3.352, 15.412], [4.897, 4.679, 19.573], [10.166, 1.005, 19.534], [1.386, 8.207, 23.26], [2.531, 9.956, 22.834], [10.442, 4.707, 21.736], [4.633, 5.327, 11.891], [9.076, 8.21, 23.21], [9.076, 1.208, 23.208], [4.889, 1.211, 19.578], [8.886, 9.777, 19.165], [5.194, 1.211, 21.732], [0.883, 0.88, 17.82], [6.305, 9.96, 21.444], [10.81, 2.85, 13.896], [9.027, 6.462, 21.25], [2.747, 5.868, 17.988], [8.188, 7.214, 15.39], [9.219, 10.703, 17.326], [1.588, 4.001, 16.136], [2.314, 9.332, 15.402], [1.167, 4.114, 12.12], [1.052, 11.0, 13.9], [5.668, 6.274, 17.332], [6.736, 8.458, 14.007], [8.544, 8.101, 17.906], [9.571, 4.864, 15.633], [7.303, 2.351, 18.233], [3.73, 10.547, 15.929], [7.904, 3.169, 12.126], [9.817, 5.107, 12.842], [9.53, 6.267, 14.505], [5.637, 6.683, 14.522], [6.739, 5.22, 16.003], [4.97, 4.35, 14.816], [3.584, 8.365, 17.808], [4.245, 5.703, 13.66], [10.034, 3.009, 15.584], [0.684, 9.27, 17.369], [10.731, 7.409, 15.294], [0.893, 1.312, 11.845]]}, "run_times": ["melt and quench of 2 cells with the learned potential PET-MAD, 64 runs (168 atoms): 2,435 to 5,540 s each on 4 vCPUs (AMD EPYC, Intel Xeon).", "r²SCAN relaxation, 128 runs (168 atoms): 388 to 6,854 s each on 16 vCPUs (AMD EPYC, Intel Xeon).", "HSE06 single point, 3 runs (168 atoms): 588 to 840 s each on 16 vCPUs (AMD EPYC)."]}